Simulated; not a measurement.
{"formula": "ScHfFe4", "space_group": "F-43m", "property": "electric field gradients and quadrupole couplings", "method": {"name": "r²SCAN", "program": "dft", "known_error": "In our tests on 74 crystals, none a known magnet or with a U, 83 quadrupole couplings lay typically 10% from the measured ones, but small ones can be far off, and in four salts with nearly degenerate d orbitals Fe's Mössbauer splittings were mostly 1.6 to 3 times too large."}, "notes": ["The gradients are for atoms at rest. Vzz is the tensor's principal value of largest size.", "Spin–orbit coupling is left out, which can move the gradients at and beside Hf. In our tests it moved some heavy elements' by next to nothing, and Bi's in Bi₂Se₃ by over half.", "The gradients are those of the magnetic state, whose order, uneven filling of the orbitals or slight distortion can give a site a gradient or an asymmetry that the structure's symmetry forbids. Where it makes a site's atoms differ, the largest is given.", "The remaining notes are on the crystal's structure and ground state.", "r²SCAN can give a metal moments that are too large, or that the real one lacks, and can choose the wrong order."], "values": {"sites": {"Sc": {"Vzz_1e21_V_per_m2": 0.0}, "Hf": {"Vzz_1e21_V_per_m2": 0.0}, "Fe": {"Vzz_1e21_V_per_m2": -6.2, "asymmetry": 0.0, "Vzz_axis": "along ⟨111⟩"}}}, "structure": {"cell": {"a": 7.032}, "sites": [["Sc", "4a", 0, 0, 0], ["Hf", "4c", 0.25, 0.25, 0.25], ["Fe", "16e", 0.6251, 0.6251, 0.6251]], "relaxed_in": "r²SCAN", "starting_structure": "a calculated one from the Alexandria database"}, "ground_state": {"method": "r²SCAN", "program": "dft", "energy_above_hull_meV_per_atom": 0, "magnetic_order": "ferrimagnetic"}, "notes_on_the_results": {"notes": ["Among the atoms of Fe, Vzz lies along 4 different directions.", "By Löwdin's projections, Fe's d orbitals hold 6.78 electrons, and dxy + dx²−y² − (dxz + dyz)/2 − dz² is −0.09, with z along the axis of Vzz. These counts move charge from anions to cations, so they compare only between sites with like neighbours, and to about 0.03 electron. A positive imbalance makes Vzz more positive, but uneven p orbitals, which aren't counted, often outweigh it."]}, "run_times": {"this_property": ["r²SCAN single point with electric field gradients (6 atoms, 17×17×17 k-mesh, spin-polarised): 37 s on 16 vCPUs (AMD EPYC).", "r²SCAN single point with electric field gradients (6 atoms, 13×13×13 k-mesh, spin-polarised): 69 s on 4 vCPUs (AMD EPYC).", "r²SCAN single point (6 atoms, 1,024 k-points, spin-polarised): 33 s on 4 vCPUs (AMD EPYC).", "Together these used 17 vCPU-minutes."]}}